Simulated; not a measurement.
{"formula": "EuIr2P2", "space_group": "P3_221", "property": "Mössbauer parameters", "of": {"nucleus": "193Ir"}, "method": {"name": "r²SCAN", "program": "dft", "known_error": "These runs use the DFT code's usual PAW data, as the ground state did."}, "notes": ["The hyperfine field rests on the calculated magnetic order, leaves out its orbital and dipolar parts, which can be as large, and isn't given as a value. It has hardly been tested at this nucleus, and may be several times off.", "Spin–orbit coupling is left out, which can move the gradients at and beside Eu and Ir. In our tests it moved some heavy elements' by next to nothing, and Bi's in Bi₂Se₃ by over half.", "The gradients are those of the magnetic state, whose order, uneven filling of the orbitals or slight distortion can give a site a gradient or an asymmetry that the structure's symmetry forbids.", "Where the asymmetry is near 1, the signs and Vzz's axis say little.", "The remaining notes are on the crystal's structure and ground state.", "r²SCAN can make the volume of a compound of divalent Eu 5% too small.", "r²SCAN puts europium's filled 4f states too high, so the real gap may be much wider than r²SCAN's.", "The ground state's band edges weren't searched for again with spin–orbit coupling, so its gap with that may be too wide. The ground state's two gaps alone don't show whether spin–orbit coupling has inverted the bands.", "With spin–orbit coupling a gap in r²SCAN is usually too narrow, unless the bands are inverted, so it needn't be nearer the real one than the gap without.", "r²SCAN can choose the wrong magnetic order, or give one to a crystal that really has none."], "structure": {"cell": {"a": 6.679, "c": 7.08}, "sites": [["Eu", "3a", 0.3964, 0, "2/3"], ["Ir", "3a", 0.8687, 0, "2/3"], ["Ir", "3b", 0.4882, 0, "1/6"], ["P", "6c", 0.1194, 0.7797, 0.0433]], "relaxed_in": "r²SCAN", "starting_structure": "a calculated one from the Materials Project"}, "values": {"sites": {"Ir1": {"isomer_shift_mm_per_s": -0.25, "quadrupole_splitting_mm_per_s": 2.74, "Vzz_1e21_V_per_m2": 17.5, "asymmetry": 0.33, "Vzz_axis": "at 32° to its shortest bond (to P)", "contact_hyperfine_field_T": null}, "Ir2": {"isomer_shift_mm_per_s": 0.18, "quadrupole_splitting_mm_per_s": 2.74, "Vzz_1e21_V_per_m2": 16.1, "asymmetry": 0.81, "contact_hyperfine_field_T": null}}, "mean_isomer_shift_mm_per_s": -0.04}, "ground_state": {"method": "r²SCAN", "program": "dft", "energy_above_hull_meV_per_atom": 0, "magnetic_order": "antiferromagnetic"}, "notes_on_the_results": {"notes": ["The parameters are for atoms at rest. Velocities are for the γ ray of 73 keV. The splitting has the sign of eQVzz, for the ground level's tabulated quadrupole moment Q of +751 mb (Stone, IAEA, INDC(NDS)-0833, 2021). A site's number counts its element's sites in the structure's order.", "At Ir1 the calculation gives a contact hyperfine field of size 0.8 to 1.4 T.", "At Ir2 the calculation gives a contact hyperfine field of size 0.0 to 3.6 T.", "By Löwdin's projections in the DFT code, Ir1's d orbitals hold 8.03 electrons, and dxy + dx²−y² − (dxz + dyz)/2 − dz² is +0.19, with z along the axis of Vzz; Ir2's d orbitals hold 8.06 electrons, and dxy + dx²−y² − (dxz + dyz)/2 − dz² is −0.03, with z along the axis of Vzz. These counts move charge from anions to cations, so they compare only between sites with like neighbours, and to about 0.03 electron. A positive imbalance makes Vzz more positive, but uneven p orbitals, which aren't counted, often outweigh it.", "The isomer shift is against Ir metal, from the density at the nucleus by a straight line that is fitted to the measured shifts of 7 sites. So few sites make the known error itself unsure, and five of them are complex ions, which we calculated in salts of our own choice."]}, "run_times": {"this_property": ["r²SCAN single point with electric field gradients (30 atoms, 72 k-points, spin-polarised): 3.9 min on 16 vCPUs (Intel Xeon).", "r²SCAN single point (30 atoms, 72 k-points, spin-polarised): 3.0 min on 16 vCPUs (AMD EPYC).", "Together these used 1.8 vCPU-hours."]}}